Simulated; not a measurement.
{"formula": "Ti3CO3", "space_group": "P2_1/m", "property": "plasma frequency and Fermi velocity", "method": {"name": "r²SCAN", "program": "The DFT code and BoltzTraP2 26.3.1", "known_error": "In our tests on 28 metals, its plasma frequencies missed the measured ones by 13% in the median and were mostly too high, most of all in the magnets Fe and FeSn, at 1.7 and 2.6 times the measured."}, "notes": ["BoltzTraP2 interpolated the bands from 16470 irreducible k-points. The sums over the Fermi surface are at 300 K, without spin–orbit coupling. The plasma frequency is Drude's, unscreened. All electrons are taken to have one mean free path λ, which isn't calculated. Correlations that make electrons heavier are left out."], "structure": {"cell": {"a": 6.021, "b": 2.992, "c": 8.279, "beta": 92.73}, "sites": [["Ti", "2e", 0.1121, 0.25, 0.3712], ["Ti", "2e", 0.1536, 0.25, 0.8836], ["Ti", "2e", 0.6291, 0.25, 0.3616], ["C", "2e", 0.1333, 0.25, 0.632], ["O", "2e", 0.0859, 0.25, 0.1227], ["O", "2e", 0.6256, 0.25, 0.618], ["O", "2e", 0.6421, 0.25, 0.1231]], "relaxed_in": "r²SCAN", "starting_structure": "a calculated one from the Alexandria database"}, "values": {"plasma_frequency_eV": 2.02, "rms_fermi_velocity_1e5_m_per_s": 2.6, "resistivity_times_mean_free_path_1e-16_ohm_m2": 35.2, "lowest_plasma_frequency_eV": 1.25, "highest_plasma_frequency_eV": 2.91, "resistivity_times_mean_free_path_along_best_axis_1e-16_ohm_m2": 17.8, "resistivity_times_mean_free_path_along_worst_axis_1e-16_ohm_m2": 73.5}, "ground_state": {"method": "r²SCAN", "program": "dft", "energy_above_hull_meV_per_atom": 27, "magnetic_order": "none"}, "notes_on_the_results": {"notes": ["The plasma frequency is 2.91 eV along b, 1.48 at 12° from a and 1.25 at 12° from the normal to the ab plane, with a root mean square of 2.02.", "The resistivity times λ is 17.8 × 10⁻¹⁶ Ω m² along b, 64.9 at 38° from c and 73.5 at 38° from the normal to the bc plane, with a harmonic mean of 35.2."]}, "run_times": {"this_property": ["r²SCAN single point with band energies, 24 runs (14 atoms, 300 k-points): from 7 s (bands at 143 k-points) to 51 s (bands at 1,830 k-points) on 16 vCPUs, summing to 10 min.", "BoltzTraP2, band interpolation and Boltzmann transport, 4 runs (14 atoms, 4 bands): from 3 s (384 irreducible k-points) to 28 s (2,759 irreducible k-points) on 4 vCPUs (AMD EPYC), summing to 41 s.", "BoltzTraP2, band interpolation and Boltzmann transport, 2 runs (14 atoms, 4 bands): 2.7 min (7,612 irreducible k-points) and 14 min (16,470 irreducible k-points) on 32 vCPUs (AMD EPYC).", "Together these used 12 vCPU-hours."]}}